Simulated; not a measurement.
{"formula": "C13H24ClNO", "space_group": "P-1", "property": "orbital make-up of the electronic states", "method": {"name": "r²SCAN+rVV10, with Löwdin's projections of the states", "program": "our DFT code", "known_error": "In our tests on 61 crystals, our DFT code and VASP agreed within 0.05 eV on a centre and 1 point on a share nine times in ten, but another choice of orbitals often changes a share by 10 to 60% of itself, and typically moves a centre by 0.1 eV, or by 0.3 for an early metal's d and 0.7 for a metal's p."}, "notes": ["Our DFT code projects the states on free atoms' orbitals, made orthogonal by Löwdin's method, and our own script averages over energy, so counts and shares are approximate.", "A shell's centre is the mean energy of the middle 80% of its filled states, over all its element's atoms, and its marks are the means around their 10% and 90% points. Its count includes its share of the bonds, so a formally empty shell has one too.", "Energies are from the valence-band top, and states are counted down to −12 eV. A shell may have gaps between its marks, so its centre is a mean and needn't be a level. Weight in a distant band can pull a mark far out, and the centre too.", "The shares of the highest filled and the lowest empty state are means over any states that are degenerate with them. Those within 0.3 eV can differ, since a flatter band nearby can outweigh that state.", "The rest of the states lies in shells that aren't named, such as most elements' outer s, or in no orbital, as between the atoms.", "The remaining notes are on the crystal's structure and ground state.", "In a crystal of molecules, the gap in r²SCAN+rVV10 was typically 35 to 45% narrower than by G₀W₀ in our tests."], "caution": "Some of these results are doubtful; see the notes after them.", "values": {"filled_shells": {"C 2p": {"electrons_per_atom": 3.0, "centre_eV": -4.45, "lower_mark_eV": -8.4, "upper_mark_eV": -1.5}, "H 1s": {"electrons_per_atom": 0.7, "centre_eV": -4.92, "lower_mark_eV": -9.3, "upper_mark_eV": -2.6}, "O 2p": {"electrons_per_atom": 5.0, "centre_eV": -2.89, "lower_mark_eV": -6.5, "upper_mark_eV": -0.6}, "N 2p": {"electrons_per_atom": 2.9, "centre_eV": -6.31, "lower_mark_eV": -10.5, "upper_mark_eV": -2.9}, "Cl 3p": {"electrons_per_atom": 5.7, "centre_eV": -0.13, "lower_mark_eV": -0.6, "upper_mark_eV": 0.0}}, "shares_within_0.3_eV_of_the_valence_band_top_percent": {"Cl 3p": 88, "O 2p": 5, "C 2p": 4, "H 1s": 1, "the rest": 1}, "shares_within_0.3_eV_of_the_conduction_band_bottom_percent": {"C 2p": 88, "H 1s": 3, "N 2p": 2, "the rest": 8}, "shares_of_the_highest_filled_state_percent": {"Cl 3p": 85, "O 2p": 8, "C 2p": 5, "H 1s": 1, "the rest": 1}, "shares_of_the_lowest_empty_state_percent": {"C 2p": 87, "H 1s": 3, "N 2p": 2, "the rest": 9}}, "structure": {"cell": {"a": 8.042, "b": 8.375, "c": 10.687, "alpha": 80.85, "beta": 78.66, "gamma": 69.06}, "sites": [["C", "2i", 0.0292, 0.3189, 0.3422], ["C", "2i", 0.0873, 0.1866, 0.9122], ["C", "2i", 0.1488, 0.1559, 0.0296], ["C", "2i", 0.1593, 0.3991, 0.2589], ["C", "2i", 0.1825, 0.2469, 0.8031], ["C", "2i", 0.3072, 0.1837, 0.0393], ["C", "2i", 0.3386, 0.277, 0.8122], ["C", "2i", 0.3342, 0.702, 0.8486], ["C", "2i", 0.3795, 0.1344, 0.1641], ["C", "2i", 0.4016, 0.2436, 0.9291], ["C", "2i", 0.4162, 0.3185, 0.4576], ["C", "2i", 0.4134, 0.1964, 0.3689], ["C", "2i", 0.4645, 0.3913, 0.1742], ["H", "2i", 0.0336, 0.8375, 0.0965], ["H", "2i", 0.0433, 0.194, 0.3151], ["H", "2i", 0.0405, 0.3034, 0.4437], ["H", "2i", 0.0773, 0.1051, 0.1143], ["H", "2i", 0.1073, 0.596, 0.6689], ["H", "2i", 0.0701, 0.0393, 0.6047], ["H", "2i", 0.1257, 0.4388, 0.162], ["H", "2i", 0.1356, 0.2659, 0.7116], ["H", "2i", 0.1585, 0.5126, 0.2973], ["H", "2i", 0.1887, 0.9125, 0.5043], ["H", "2i", 0.2693, 0.6073, 0.8903], ["H", "2i", 0.2856, 0.4178, 0.4802], ["H", "2i", 0.2806, 0.7634, 0.7601], ["H", "2i", 0.317, 0.0483, 0.2265], ["H", "2i", 0.2944, 0.7994, 0.9157], ["H", "2i", 0.3225, 0.1262, 0.4133], ["H", "2i", 0.4181, 0.3191, 0.7282], ["H", "2i", 0.4112, 0.4461, 0.0847], ["H", "2i", 0.4295, 0.4971, 0.2331], ["H", "2i", 0.4554, 0.2409, 0.5459], ["H", "2i", 0.4521, 0.8962, 0.653], ["H", "2i", 0.5168, 0.3806, 0.4208], ["H", "2i", 0.4696, 0.7433, 0.0685], ["H", "2i", 0.5241, 0.0669, 0.149], ["O", "2i", 0.1942, 0.9687, 0.5759], ["N", "2i", 0.3536, 0.2813, 0.2416], ["Cl", "2i", 0.2004, 0.8004, 0.3249]], "relaxed_in": "r²SCAN+rVV10", "starting_structure": "a measured one from the Crystallography Open Database"}, "ground_state": {"method": "r²SCAN+rVV10", "program": "our DFT code", "energy_above_hull_meV_per_atom": 109, "magnetic_order": "none"}, "notes_on_the_results": {"notes": ["What a shell has below the lowest energy that is counted, as in the 2s bands of N, O and F, is left out, so its count can be short. That limit may run through a band here, so the marks and centres of N 2p may depend on it.", "The remaining notes are on the crystal's structure and ground state.", "Its volume ends 5% smaller than in the measured structure from which it began. The calculation leaves out thermal and zero-point expansion."]}, "run_times": {"this_property": ["Our DFT code, r²SCAN+rVV10 single point with density of states (80 atoms, 48 k-points, 336-point k-mesh for the density of states): 3.9 min on 16 vCPUs (Intel Xeon)."]}}